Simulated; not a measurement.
{"material": "amorphous Ni₅₇.₅Nb₄₂.₅", "nominal_atomic_percent": {"Nb": 42.5, "Ni": 57.5}, "how_its_cells_were_made": "The learned potential PET-MAD-S 1.6 cooled 6 melts of about 99 atoms (starting temperature 1800 to 2100 K) at 15 to 17 K/ps, with its pressure corrected to DFT's, to 45% of their starting temperature, and then to 300 K in a few ps. VASP, in r²SCAN at one k-point, without spin, then relaxed each glass's atoms and volume at 0 K. So fast a quench leaves more disorder than a real glass has, and the composition may really crystallise or unmix.", "cell": "Number 6 of 6. One cell's values scatter about the glass's.", "atoms_in_the_cell": {"Nb": 42, "Ni": 57}, "structure": {"method": "A learned potential's quench, relaxed in r²SCAN by VASP.", "cubic_cell_side_angstrom": 11.083, "positions_angstrom": {"Nb": [[9.1, 8.78, 8.68], [2.32, 0.68, 0.16], [7.04, 1.97, 1.16], [2.51, 2.69, 9.33], [3.21, 5.85, 6.11], [10.12, 3.04, 7.17], [0.37, 9.65, 1.28], [0.83, 4.16, 2.18], [2.29, 8.53, 10.62], [4.12, 6.97, 9.16], [7.08, 8.03, 10.9], [0.53, 10.22, 9.27], [5.36, 1.41, 8.27], [10.63, 7.5, 10.65], [2.91, 8.95, 7.57], [5.0, 10.44, 6.34], [9.64, 5.93, 8.14], [10.97, 9.6, 6.48], [9.34, 9.07, 3.75], [5.82, 9.44, 8.74], [9.27, 3.16, 10.05], [8.98, 0.61, 5.4], [8.18, 0.24, 9.9], [10.73, 2.93, 4.4], [7.86, 8.84, 6.35], [2.69, 10.5, 2.56], [9.28, 0.38, 2.1], [1.86, 5.58, 10.73], [0.22, 11.03, 3.92], [2.55, 0.81, 7.2], [4.22, 2.73, 5.49], [5.21, 6.78, 3.07], [0.97, 7.3, 8.21], [5.41, 7.49, 6.54], [3.29, 2.4, 2.65], [4.65, 9.44, 0.38], [7.73, 3.6, 5.3], [5.25, 4.24, 1.12], [3.57, 8.55, 4.61], [7.96, 6.57, 4.11], [10.99, 6.3, 3.94], [6.8, 10.97, 3.61]], "Ni": [[7.37, 8.51, 2.33], [2.4, 6.41, 3.81], [4.91, 0.62, 1.74], [4.18, 4.48, 9.9], [9.19, 9.53, 0.32], [3.97, 3.58, 7.63], [4.28, 4.49, 3.7], [6.21, 3.39, 7.09], [7.41, 11.0, 7.44], [1.66, 3.16, 6.71], [10.51, 0.8, 10.99], [4.53, 2.16, 10.93], [8.59, 6.08, 10.37], [9.94, 7.35, 6.06], [3.55, 10.86, 9.28], [0.56, 2.92, 11.01], [9.22, 4.63, 2.97], [6.35, 8.63, 4.49], [0.31, 1.08, 6.31], [9.4, 7.07, 1.81], [7.69, 4.55, 8.51], [10.43, 5.07, 0.46], [1.06, 8.61, 3.58], [3.08, 5.5, 1.85], [6.47, 1.37, 5.67], [5.74, 5.19, 5.36], [0.26, 4.36, 9.04], [9.6, 5.0, 5.54], [5.73, 2.33, 3.42], [0.62, 5.33, 6.51], [2.79, 3.47, 0.61], [9.76, 2.72, 1.5], [2.01, 1.63, 4.59], [0.89, 6.96, 1.66], [7.04, 7.12, 8.58], [8.25, 2.26, 3.39], [5.03, 9.47, 2.76], [2.15, 10.34, 5.34], [0.38, 1.69, 8.83], [6.73, 4.48, 3.17], [7.01, 6.25, 1.52], [0.76, 1.53, 2.05], [1.35, 7.61, 5.73], [4.33, 0.45, 4.2], [7.68, 6.1, 6.54], [7.01, 10.47, 1.06], [6.3, 5.49, 10.27], [6.62, 2.92, 9.94], [2.01, 4.1, 4.46], [2.38, 5.12, 8.31], [3.04, 8.0, 2.03], [5.73, 0.34, 10.46], [5.49, 5.36, 7.89], [4.62, 6.78, 0.49], [7.98, 2.17, 7.92], [7.98, 4.25, 0.86], [9.71, 0.34, 7.89]]}}, "density": {"method": "The volume that VASP's r²SCAN gave after the learned potential's quench.", "known_error": "Against 31 measured amorphous metals it was 3% high on average, and its root-mean-square error in a change was 9%.", "g_per_cm3": 8.84}, "resistivity": {"method": "Calculated by the Kubo–Greenwood formula, in r²SCAN without spin, by our plane-wave PAW DFT code, at 500 eV on a shifted 3×3×3 mesh. The formula's delta function is broadened to a half-width of 0.1 eV at 1/e of its height. The conductivity is averaged over the axes. The structure is VASP's relaxed one, with no thermal motion, so the temperature enters only by the Fermi function. Spin–orbit coupling, localisation beyond the cell, and a real sample's impurities, voids and surfaces are left out.", "known_error": "It narrowly missed our bar on 93 measured amorphous metals with under 40% of Mn, Fe and Co. It was about 10% low on average, and the root-mean-square error of the logarithm was 26% (32% among films), against 53% for one constant. By a split made afterwards, the 71 that are based on transition metals give 21% against 28%, with 83% of clearly different pairs in the right order, where our bar is 85%. All ten that measure over 300 µΩ cm came out at 0.4 to 0.7 of that. Only one of the 93 held nitrogen, and none was a boride or phosphide of an early transition metal.", "at_300_k_microohm_cm": 144.0, "at_other_broadenings_microohm_cm": {"0.05 eV": 146.0, "0.2 eV": 143.0, "0.4 eV": 137.0}, "notes_on_the_results": {"cautions": ["Among the checked alloys that were calculated at 100 to 200 µΩ cm, one constant did as well as this method (22%), so a small difference from another such alloy may not be real."]}}, "density_of_states": {"method": "Our sums over the same levels, in r²SCAN without spin, by our plane-wave PAW DFT code, each broadened by exp(−x²/s²) with s = 0.15 eV, and counting both spins.", "known_error": "It wasn't checked against measurements. A measured Sommerfeld coefficient is larger than the bare one, by the electrons' coupling to vibrations and spins.", "at_the_fermi_level_per_ev_and_atom": 0.87}, "run_times": ["r²SCAN ground state and Kubo–Greenwood sums in our DFT code (99 atoms): 316 s on 16 vCPUs (AMD EPYC)."]}